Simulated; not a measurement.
{"formula": "La6RuSe5", "space_group": "C2/m", "property": "orbital make-up of the electronic states", "method": {"name": "r²SCAN+rVV10, with Löwdin's projections of the states", "program": "our DFT code", "known_error": "In our tests on 61 crystals, our DFT code and VASP agreed within 0.05 eV on a centre and 1 point on a share nine times in ten, but another choice of orbitals often changes a share by 10 to 60% of itself, and typically moves a centre by 0.1 eV, or by 0.3 for an early metal's d and 0.7 for a metal's p."}, "notes": ["Our DFT code projects the states on free atoms' orbitals, made orthogonal by Löwdin's method, and our own script averages over energy, so counts and shares are approximate.", "A shell's centre is the mean energy of the middle 80% of its filled states, over all its element's atoms, and its marks are the means around their 10% and 90% points. Its count includes its share of the bonds, so a formally empty shell has one too.", "Energies are from the Fermi level, and states are counted down to −12 eV, or −17 for La 5d and Se 4p. A shell may have gaps between its marks, so its centre is a mean and needn't be a level. Weight in a distant band can pull a mark far out, and the centre too.", "Densities of states are of both spins, and are converged to about 5%, except beside narrow peaks and in dips. Those at the Fermi level are averaged over about 0.1 eV, so beside a steep edge they take in its tail.", "The rest of the states lies in shells that aren't named, such as most elements' outer s, or in no orbital, as between the atoms. Most metals' empty p shells aren't projected on, so their neighbours' counts and shares take in part of that weight.", "The d shell of La is wide enough to take in part of the neighbours' states, so its weight in the filled states and at the Fermi level can be too high.", "The f shell of La is empty in the free atom, so its count is mixed in from other states, and its weight in the filled states and at the Fermi level depends much on the projection.", "These states are calculated without spin–orbit coupling, which would split Se 4p."], "caution": "The crystal's structure or ground state is in some doubt; see the notes after the results.", "values": {"filled_shells": {"La 5d": {"electrons_per_atom": 2.0, "centre_eV": -2.88, "lower_mark_eV": null, "upper_mark_eV": -0.2}, "La 4f": {"electrons_per_atom": 0.2, "centre_eV": -2.23, "lower_mark_eV": -4.2, "upper_mark_eV": -0.1}, "Ru 4d": {"electrons_per_atom": 7.4, "centre_eV": -1.99, "lower_mark_eV": -2.4, "upper_mark_eV": -1.6}, "Se 4p": {"electrons_per_atom": 4.5, "centre_eV": -4.12, "lower_mark_eV": -4.9, "upper_mark_eV": -3.3}}, "states_at_the_fermi_level_per_eV_per_atom": 0.76, "mean_states_per_eV_per_atom_in_ranges_from_the_fermi_level": {"−1.5 to 0 eV": 0.28, "−0.3 to 0 eV": 0.85, "0 to 0.3 eV": 0.6, "0 to 1.5 eV": 0.76}, "shares_at_the_fermi_level_percent": {"La 5d": 73, "La 4f": 8, "Ru 4d": 5, "Se 4p": 4, "the rest": 10}, "states_at_the_fermi_level_per_eV_per_atom_of_its_element": {"La 5d": 1.11, "La 4f": 0.13, "Ru 4d": 0.47, "Se 4p": 0.073}}, "structure": {"cell": {"a": 7.495, "b": 12.927, "c": 7.444, "beta": 109.55}, "sites": [["La", "4i", 0.233, 0, 0.7601], ["La", "8j", 0.235, 0.1566, 0.2366], ["Ru", "2a", 0, 0, 0], ["Se", "2d", 0, 0.5, 0.5], ["Se", "4g", 0, 0.3343, 0], ["Se", "4h", 0, 0.1749, 0.5]], "relaxed_in": "r²SCAN+rVV10", "starting_structure": "a calculated one from the Alexandria database"}, "ground_state": {"method": "r²SCAN+rVV10", "program": "our DFT code", "energy_above_hull_meV_per_atom": 10, "magnetic_order": "ferromagnetic", "kind_of_order_is_decided_in_this_method": false}, "notes_on_the_results": {"notes": ["Part of La 5d lies far down, among the s bands, which pull its lower mark down to −7.8 eV, so that isn't given as a value.", "Within 1.5 eV of the Fermi level the density of states, per eV and atom and averaged over about 0.1 eV, is highest (1.32) at the upper end of that range. Unaveraged, it is under 0.002, as in a gap or a very light band, from about −1.22 to −0.62 eV.", "The remaining notes are on the crystal's structure and ground state.", "The magnetic order is undecided, since the lowest states are too close to rank with confidence. DFT often gives a metal weak moments that the real one lacks, so this one's may not be real."]}, "run_times": {"this_property": ["Our DFT code, r²SCAN+rVV10 single point with density of states, 2 runs (12 atoms, 1,210-point k-mesh for the density of states, spin-polarised): 2.5 min (180 k-points) and 4.3 min (648 k-points) on 16 vCPUs (AMD EPYC)."]}}